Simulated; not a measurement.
{"material": "amorphous SiO₂/largely crystalline HfO₂ with an oxide layer of 75% Be and 25% Ta", "family": "dipole layers between amorphous silica and largely crystalline hafnia", "design": {"dopant": "Be", "codopant": "Ta", "share": 25}, "added_cations_1e14_per_cm2": {"Be": 5.44, "Ta": 1.81}, "method": "Learned potentials made this structure. NEP89 quenched the two films, and PET-MAD relaxed them, and then, with every mass set to 25 u, melted the middle of the stack at 5000 K, held it at 3200 K for 4.5 ps, cooled it to 1400 K in 9 ps and then to 100 K, and relaxed it. r²SCAN at 500 eV (PAW, Γ point, dipole correction) then relaxed it for up to 12 steps, towards 0.12 eV/Å. Atoms tagged 0 stayed where the potentials put them, and those tagged 2 moved as one body. The undoped stacks' and crystalline oxides' values were calculated beforehand in the DFT code, with the same PAW files. A threshold shift is the vacuum step of a blank, which is the same stack with a layer of HfO₂, less this stack's.", "check_against_measurements": "This method missed its check: for six elements, differences between mean shifts were 0.32 V off, where 0.25 was allowed and predicting no change gives 0.44. That supports a large change's direction, and not its size. The other quantities are unchecked. No measured shift was compared for Be.", "limits": "There is no silicon channel, gate metal or fixed charge, and the layer was put at the interface by hand. The potentials have no explicit long-range electrostatics. PET-MAD's energies favour large dipoles more than r²SCAN's do, so it probably exaggerates differences between layers. The slab's free faces can set its gap. The melt's height is fixed by an assumed volume for each oxide, which the added thickness mostly repeats.", "note": "This is one small glass. Its step scatters from glass to glass by 0.6 to 1.2 V, depending on the layer, so only the mean of many is a prediction. A state's shares are as the DFT code divides it among the atoms, and another division would give other shares.", "zero_of_the_shifts": "The blank only adds HfO₂ to HfO₂, which should shift nothing, yet its vacuum step lies 0.26 ± 0.05 V from that of the stack with no layer, for an unknown cause. So the zero of these shifts is unsure by about that much, and those from the blank were mostly more negative than the measured ones.", "threshold_shift_of_all_cells_V": {"mean": 0.172, "standard_error": 0.075, "cells": 128, "mean_from_the_stack_with_no_layer": 0.437}, "r2SCAN": {"vacuum_step_hafnia_less_silica_eV": -1.747, "slab_gap_eV": 4.318, "highest_filled_state_shares": {"Si": 0.02, "O": 0.95, "Hf": 0.01, "Be": 0.02, "Ta": 0.0}, "lowest_empty_state_shares": {"Si": 0.0, "O": 0.34, "Hf": 0.14, "Be": 0.01, "Ta": 0.51}, "threshold_shift_V": -0.17, "largest_force_left_eV_per_angstrom": 0.201, "dopants": {"Be": {"effective_coordination_number": 2.96, "oxygen_bond_angstrom": 1.568, "share_of_its_oxygens_on_Si": 0.33, "share_of_its_oxygens_on_Hf": 0.8}, "Ta": {"effective_coordination_number": 5.75, "oxygen_bond_angstrom": 1.98, "share_of_its_oxygens_on_Si": 0.23, "share_of_its_oxygens_on_Hf": 0.85}}, "Si_O_Si_bridges": 39, "oxygens_on_one_Si": 18, "O_O_bonds": 0}, "structure_from_the_learned_potentials": {"cell_angstrom": [10.5, 10.5, 28.0], "elements": "Si Si O O Si O Si O O O O O Si O O O Si O O O O Si O O Si O O O O O Si O O O O O O Si O O Si O O O Si O O O O O O Si O Si O O O Si O Si Si O Si Si Si Si Si O Si O Si O O O O Hf O Hf O O Hf O O Hf Hf Hf O Hf Hf O Hf O O O O O O O O Hf Hf O O O Hf Hf O Hf O O O O O Hf O O Hf Hf O O O Hf O O O O O Hf O O O Hf Hf O O O O Hf Hf Hf O O O O Be Ta O Be O Be O O O O O O O O O Be Be Be Ta", "tags": "1110110010101001010011110011100110001110111001110010000001111010000001102221222211111211211112222121222122122211211222111121112111222122112121211111111111111111111", "positions_angstrom": [[9.623, 7.136, 11.458], [2.608, 4.544, 10.511], [9.456, 7.721, 9.949], [8.092, 8.083, 7.709], [0.342, 3.089, 9.004], [7.063, 0.69, 13.883], [3.524, 4.917, 7.734], [3.116, 3.634, 6.79], [2.668, 1.196, 10.25], [4.098, 6.416, 5.242], [3.061, 3.397, 11.565], [0.769, 2.7, 5.813], [2.5, 1.87, 11.728], [2.774, 8.664, 6.212], [2.64, 6.227, 7.375], [7.661, 1.364, 9.631], [5.498, 5.743, 5.875], [1.067, 4.349, 9.867], [1.29, 6.825, 5.287], [4.812, 10.078, 5.806], [10.139, 4.726, 13.461], [2.518, 9.143, 15.901], [0.756, 7.135, 11.761], [4.44, 9.921, 10.68], [6.309, 0.128, 6.001], [5.06, 5.32, 7.381], [6.902, 8.641, 14.716], [1.181, 9.249, 16.942], [3.561, 4.421, 9.234], [6.863, 2.955, 7.444], [2.055, 2.389, 6.77], [5.088, 1.674, 9.195], [5.065, 9.438, 13.166], [10.346, 6.828, 7.628], [1.585, 2.335, 8.328], [8.13, 5.674, 8.722], [8.82, 1.834, 12.146], [8.543, 2.285, 10.612], [5.18, 5.849, 13.187], [6.619, 6.899, 5.819], [10.246, 1.332, 12.792], [10.078, 2.245, 10.11], [6.086, 5.718, 10.635], [3.594, 10.123, 8.242], [2.75, 7.057, 5.982], [8.672, 5.809, 11.401], [7.757, 3.677, 10.462], [2.708, 8.592, 12.277], [6.418, 1.572, 5.241], [9.166, 7.465, 5.387], [9.926, 1.552, 14.412], [3.431, 10.082, 6.635], [10.021, 4.987, 5.876], [7.791, 7.989, 6.101], [2.642, 0.963, 6.271], [6.151, 4.342, 5.267], [6.517, 0.387, 7.586], [0.742, 5.45, 14.351], [3.297, 0.788, 12.648], [3.857, 9.809, 12.2], [3.983, 0.51, 9.55], [9.66, 3.036, 7.797], [7.567, 5.266, 10.268], [9.029, 7.041, 8.548], [10.364, 6.546, 6.017], [6.956, 3.012, 5.811], [6.589, 1.735, 8.471], [8.534, 3.008, 5.414], [9.867, 3.431, 6.222], [0.295, 7.006, 14.64], [6.114, 9.955, 14.291], [7.341, 9.453, 5.548], [5.922, 7.401, 22.752], [8.314, 9.15, 20.745], [3.114, 0.4, 22.7], [7.831, 2.213, 14.843], [5.593, 2.151, 20.941], [9.731, 0.397, 21.23], [5.921, 0.402, 22.753], [3.065, 9.152, 20.743], [3.94, 6.022, 14.818], [5.612, 4.906, 15.399], [9.853, 9.416, 14.776], [2.561, 2.067, 18.672], [10.493, 0.312, 16.035], [7.066, 9.15, 22.33], [9.599, 7.566, 19.158], [5.312, 3.849, 17.094], [4.48, 7.401, 21.226], [4.286, 7.465, 19.01], [8.615, 7.755, 14.872], [3.673, 5.289, 16.786], [3.523, 9.761, 17.048], [5.593, 5.65, 20.94], [3.064, 2.152, 20.743], [0.672, 0.398, 22.756], [3.064, 5.654, 20.744], [10.039, 5.72, 17.591], [8.362, 3.902, 22.704], [8.245, 5.787, 18.661], [1.818, 5.648, 22.331], [5.921, 3.902, 22.754], [0.342, 9.15, 20.943], [0.944, 1.993, 17.144], [7.067, 5.65, 22.331], [1.817, 2.149, 22.331], [1.554, 0.415, 19.108], [7.066, 2.15, 22.331], [0.672, 3.899, 22.759], [3.113, 3.901, 22.699], [6.186, 9.419, 17.983], [7.0, 7.333, 18.9], [8.314, 2.152, 20.746], [2.495, 9.276, 18.755], [0.863, 4.54, 15.726], [3.114, 7.401, 22.702], [9.73, 7.398, 21.231], [4.481, 3.902, 21.226], [8.638, 7.927, 16.858], [7.479, 3.776, 13.728], [6.519, 1.48, 18.502], [3.045, 5.681, 18.632], [0.342, 5.649, 20.944], [4.121, 0.394, 19.084], [9.432, 3.738, 19.045], [9.008, 2.993, 16.629], [0.341, 2.149, 20.946], [0.672, 8.759, 13.329], [4.29, 4.027, 19.05], [1.69, 7.242, 18.545], [0.674, 7.399, 22.755], [1.818, 9.148, 22.33], [9.73, 3.898, 21.232], [9.263, 0.299, 19.175], [8.363, 7.401, 22.705], [8.363, 0.399, 22.703], [3.96, 2.129, 17.193], [8.222, 9.075, 18.413], [4.481, 0.402, 21.228], [8.395, 1.949, 18.463], [5.592, 9.152, 20.94], [6.932, 4.513, 18.01], [8.314, 5.653, 20.746], [7.866, 6.027, 14.259], [4.983, 5.84, 11.67], [5.25, 0.6, 17.343], [5.27, 10.484, 15.564], [0.204, 6.992, 18.218], [1.058, 2.184, 12.384], [8.63, 4.885, 13.521], [0.144, 10.348, 12.33], [3.226, 7.792, 15.396], [1.675, 4.037, 18.55], [2.308, 5.47, 13.884], [1.865, 9.969, 14.68], [6.313, 2.291, 16.164], [9.203, 8.05, 12.712], [3.165, 5.97, 11.185], [8.692, 0.396, 16.858], [5.682, 8.049, 18.585], [6.512, 5.148, 14.108], [2.305, 7.178, 11.637], [0.14, 3.832, 17.27]]}, "structure_after_r2SCAN": {"cell_angstrom": [10.5, 10.5, 28.0], "elements": "Si Si O O Si O Si O O O O O Si O O O Si O O O O Si O O Si O O O O O Si O O O O O O Si O O Si O O O Si O O O O O O Si O Si O O O Si O Si Si O Si Si Si Si Si O Si O Si O O O O Hf O Hf O O Hf O O Hf Hf Hf O Hf Hf O Hf O O O O O O O O Hf Hf O O O Hf Hf O Hf O O O O O Hf O O Hf Hf O O O Hf O O O O O Hf O O O Hf Hf O O O O Hf Hf Hf O O O O Be Ta O Be O Be O O O O O O O O O Be Be Be Ta", "tags": "1110110010101001010011110011100110001110111001110010000001111010000001102221222211111211211112222121222122122211211222111121112111222122112121211111111111111111111", "positions_angstrom": [[9.588, 7.041, 11.417], [2.576, 4.508, 10.513], [9.428, 7.722, 9.952], [8.092, 8.083, 7.709], [0.33, 3.07, 9.002], [6.934, 0.425, 13.866], [3.524, 4.917, 7.734], [3.116, 3.634, 6.79], [2.644, 1.143, 10.249], [4.098, 6.416, 5.242], [2.997, 3.334, 11.554], [0.769, 2.7, 5.813], [2.462, 1.8, 11.734], [2.774, 8.664, 6.212], [2.64, 6.227, 7.375], [7.662, 1.31, 9.61], [5.498, 5.743, 5.875], [1.039, 4.336, 9.861], [1.29, 6.825, 5.287], [4.812, 10.078, 5.806], [10.044, 4.489, 13.496], [2.375, 8.843, 15.82], [0.716, 7.05, 11.714], [4.482, 9.933, 10.662], [6.309, 0.128, 6.001], [5.06, 5.32, 7.381], [6.84, 8.364, 14.636], [1.024, 8.936, 16.824], [3.54, 4.418, 9.236], [6.863, 2.955, 7.444], [2.055, 2.389, 6.77], [5.079, 1.689, 9.186], [4.956, 9.216, 13.116], [10.346, 6.828, 7.628], [1.585, 2.335, 8.328], [8.13, 5.674, 8.722], [8.777, 1.751, 12.128], [8.532, 2.233, 10.598], [5.167, 5.569, 13.28], [6.619, 6.899, 5.819], [10.18, 1.228, 12.803], [10.072, 2.224, 10.11], [6.1, 5.665, 10.678], [3.594, 10.123, 8.242], [2.75, 7.057, 5.982], [8.71, 5.701, 11.325], [7.723, 3.611, 10.417], [2.624, 8.578, 12.122], [6.418, 1.572, 5.241], [9.166, 7.465, 5.387], [9.83, 1.352, 14.423], [3.431, 10.082, 6.635], [10.021, 4.987, 5.876], [7.791, 7.989, 6.101], [2.642, 0.963, 6.271], [6.151, 4.342, 5.267], [6.517, 0.387, 7.586], [0.659, 5.243, 14.351], [3.294, 0.723, 12.641], [3.813, 9.743, 12.135], [3.987, 0.513, 9.542], [9.66, 3.036, 7.797], [7.569, 5.206, 10.243], [9.029, 7.041, 8.548], [10.364, 6.546, 6.017], [6.956, 3.012, 5.811], [6.589, 1.735, 8.471], [8.534, 3.008, 5.414], [9.867, 3.431, 6.222], [0.251, 6.818, 14.582], [6.01, 9.666, 14.253], [7.341, 9.453, 5.548], [5.56, 7.082, 22.719], [7.953, 8.83, 20.712], [2.753, 0.081, 22.666], [7.683, 1.871, 14.944], [5.231, 1.831, 20.908], [9.37, 0.077, 21.197], [5.56, 0.082, 22.719], [2.703, 8.832, 20.71], [3.841, 5.717, 14.839], [5.522, 4.643, 15.549], [9.771, 9.256, 14.672], [2.266, 1.756, 18.629], [10.281, 0.04, 16.053], [6.704, 8.83, 22.296], [9.206, 7.204, 19.148], [5.034, 3.498, 17.146], [4.118, 7.081, 21.192], [3.962, 7.145, 18.965], [8.593, 7.565, 14.846], [3.449, 4.982, 16.789], [3.338, 9.434, 17.014], [5.231, 5.33, 20.907], [2.702, 1.832, 20.71], [0.311, 0.078, 22.722], [2.702, 5.334, 20.71], [9.64, 5.464, 17.515], [8.001, 3.582, 22.671], [7.926, 5.313, 18.652], [1.456, 5.328, 22.297], [5.56, 3.582, 22.721], [-0.019, 8.83, 20.909], [0.684, 1.759, 17.084], [6.705, 5.33, 22.297], [1.456, 1.829, 22.297], [1.234, 0.089, 18.99], [6.705, 1.83, 22.298], [0.31, 3.579, 22.725], [2.751, 3.581, 22.665], [5.875, 9.03, 17.965], [6.668, 6.838, 18.577], [7.952, 1.832, 20.713], [2.212, 8.958, 18.681], [0.718, 4.403, 15.783], [2.752, 7.081, 22.668], [9.368, 7.079, 21.197], [4.119, 3.582, 21.193], [8.704, 8.086, 16.815], [7.388, 3.522, 13.898], [6.219, 0.986, 18.564], [2.702, 5.383, 18.59], [-0.02, 5.329, 20.91], [3.778, 0.081, 19.059], [9.19, 3.436, 19.043], [8.741, 2.934, 16.598], [-0.02, 1.829, 20.912], [0.612, 8.654, 13.237], [3.943, 3.689, 19.031], [1.321, 6.923, 18.49], [0.312, 7.079, 22.722], [1.457, 8.828, 22.296], [9.368, 3.578, 21.198], [8.869, 0.015, 19.052], [8.001, 7.081, 22.672], [8.002, 0.08, 22.67], [3.693, 1.804, 17.159], [7.89, 8.742, 18.457], [4.12, 0.082, 21.194], [8.004, 1.743, 18.355], [5.231, 8.832, 20.906], [6.679, 3.831, 18.24], [7.952, 5.333, 20.712], [7.83, 5.769, 14.454], [5.053, 5.699, 11.757], [4.987, 0.251, 17.32], [5.16, 10.132, 15.55], [-0.19, 6.741, 18.136], [1.022, 2.057, 12.424], [8.563, 4.58, 13.772], [0.055, 10.247, 12.292], [3.11, 7.496, 15.334], [1.372, 3.75, 18.563], [2.225, 5.147, 13.905], [1.824, 9.728, 14.603], [6.099, 1.952, 16.257], [9.134, 7.883, 12.709], [3.113, 5.914, 11.214], [8.434, 0.482, 16.628], [5.36, 7.634, 18.44], [6.463, 4.874, 14.275], [2.262, 7.151, 11.54], [-0.098, 3.607, 17.228]]}, "run_times": ["melt and quench of 2 cells with the learned potential PET-MAD, 64 runs (163 atoms): 3,108 to 7,064 s each on 4 vCPUs (AMD EPYC).", "r²SCAN relaxation, 128 runs (163 atoms): 104 to 1,560 s each on 16 vCPUs (AMD EPYC, Intel Xeon).", "HSE06 single point, 4 runs (163 atoms): 369 to 661 s each on 16 vCPUs (AMD EPYC, Intel Xeon)."]}